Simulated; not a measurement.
{"formula": "Y2Bi4S9", "space_group": "P-3c1", "property": "relaxed structure and formation energy", "method": {"name": "r²SCAN+rVV10", "program": "dft"}, "notes": ["A learned potential took the relaxation's first steps, and DFT finished it. No distortion of lower symmetry was looked for, except any that an order of spins or orbitals brings, so the crystal may be unstable against one.", "The values with spin–orbit coupling rest on a further run, with no atom moved. All the others leave it out. In our tests on four compounds of Pb, formation energies lay 0.12 eV per atom below measured enthalpies on average without the coupling, and 0.03 below with it.", "The hull is built from a list of measured and predicted phases of these elements, in the same method. Most of those were relaxed by a learned potential and then loosely by DFT, which in a few left the potential's cell as it was.", "In our tests the cohesive energies of 22 transition metals missed by 0.4 eV per atom on average, and a compound carries its elements' errors in proportion.", "Without spin–orbit coupling, which lowers free atoms of Tl, Pb, Bi and Po, the cohesive energy is too high.", "A label such as Bi1 counts that element's sites, in the structure's order.", "The formation energy is relative to hcp Y (ferromagnetic in r²SCAN+rVV10, unlike the real metal; the moments lower that metal by about 40 meV per Y atom), rhombohedral Bi and orthorhombic S₈.", "Our list of phases has no other structure of this formula, so none was compared.", "Without spin–orbit coupling, the gap in r²SCAN+rVV10 of a compound of Pb, Bi or Po can be far wider than the real one, as it is in PbTe and Bi₂Te₃.", "With spin–orbit coupling a gap in r²SCAN+rVV10 is usually too narrow, so it needn't be nearer the real one than the gap without."], "caution": "Some of these results are doubtful; see the notes after them.", "values": {"formation_energy_eV_per_atom": -1.059, "energy_above_hull_meV_per_atom": 52, "cohesive_energy_eV_per_atom": 4.16, "band_gap_eV": 1.84, "gap_is_direct": true, "least_direct_gap_eV": 1.84, "density_g_per_cm3": 5.45, "volume_Å3_per_atom": 26.45, "magnetic_order": "none", "formation_energy_with_spin_orbit_eV_per_atom": -0.965, "band_gap_with_spin_orbit_eV": 0.92, "least_direct_gap_with_spin_orbit_eV": 0.92, "dimensions_of_bonding": 3, "is_polar": false, "nearest_neighbours_Å": {"Y–S": 2.71, "Bi–S": 2.77}, "neighbours": {"Y": "6 S (3 at 2.71 and 3 at 2.77 Å) [YS₆ octahedron, angles 79 to 101°]", "Bi1": "6 S (3 at 2.78 and 3 at 2.84 Å) [BiS₆ octahedron, angles 81 to 102°]", "Bi2": "6 S (3 at 2.77 and 3 at 2.84 Å) [BiS₆ octahedron, angles 80 to 103°]", "S1": "2 Bi at 2.77 Å and 2 Y at 2.77 Å", "S2": "1 Y at 2.71 Å and 3 Bi (1 at 2.78 and 2 at 2.84 Å)"}, "shortest_distances_of_other_pairs_Å": {"Y–Y": 3.74, "Bi–Bi": 3.78}, "lowest_mixture_of_other_formulas": [{"formula": "Bi2S3", "space_group": "Pnma", "share_of_atoms": 0.667, "formation_energy_eV_per_atom": -0.454, "structure_is_from": "the Materials Project"}, {"formula": "Y2S3", "space_group": "Pnma", "share_of_atoms": 0.333, "formation_energy_eV_per_atom": -2.427, "structure_is_from": "the Materials Project"}], "energy_above_that_mixture_meV_per_atom": 52}, "structure": {"cell": {"a": 7.016, "c": 18.613}, "sites": [["Y", "4c", 0, 0, 0.1494], ["Bi", "4d", "1/3", "2/3", 0.0175], ["Bi", "4d", "1/3", "2/3", 0.3143], ["S", "6f", 0.2919, 0, 0.25], ["S", "12g", 0.035, 0.3605, 0.9161]], "relaxed_in": "r²SCAN+rVV10", "before_relaxation": {"source": "a calculated one from the Alexandria database", "space_group": "P-3c1", "cell": {"a": 7.078, "c": 18.8}, "sites": [["Y", "4c", 0, 0, 0.15], ["Bi", "4d", "1/3", "2/3", 0.0166], ["Bi", "4d", "1/3", "2/3", 0.315], ["S", "6f", 0.2905, 0, 0.25], ["S", "12g", 0.0369, 0.3612, 0.9161]]}}, "notes_on_the_results": {"notes": ["Through its 6 S, Y shares a face with 1 Y, edges with 3 Bi, and corners with 9 Bi. Through its 6 S, Bi1 shares a face with 1 Bi, edges with 3 Bi, and corners with 6 Y and 3 Bi (Bi–S–Bi 131°). Through its 6 S, Bi2 shares a face with 1 Bi, edges with 3 Y, and corners with 3 Y and 6 Bi (Bi–S–Bi 116 to 131°).", "The Y₂S₃ in the mixture lies 10 meV per atom below a measured form, which is in space group P2_1/m (COD 4030479).", "No moments survive from a start with parallel spins.", "The band gap is direct, at Γ.", "Its band edges weren't searched for again with spin–orbit coupling, so its gap with that may be too wide."], "on_the_method": {"known_error": "On compounds with a large volume per atom in our tests, it missed measured formation enthalpies by 0.06 eV per atom and volumes by 1.7% on average. Its competing phases and elements may have used any of our builds. Put on one zero, their energies agreed within 0.13 meV per atom in nine of ten, but about one magnetic run in fifty ended in another state."}}, "run_times": {"relaxation_and_ground_state": ["The learned potential PET-MAD, first guess at the structure, which DFT may not use (30 atoms): 19 s on 4 vCPUs (AMD EPYC).", "r²SCAN+rVV10 single point, 2 runs (30 atoms): 13 s (36 k-points, spin-polarised) and 14 s (54 k-points) on 16 vCPUs (AMD EPYC).", "r²SCAN+rVV10 single point (30 atoms, 9 k-points): 18 s on 4 vCPUs (AMD EPYC).", "r²SCAN+rVV10 relaxation (30 atoms, 36 k-points, 6 steps): 15 s on 16 vCPUs (AMD EPYC).", "r²SCAN+rVV10 single point with band energies, 3 runs (30 atoms, 36 k-points): from 11 s (bands at 3 k-points) to 16 s (bands at 15 k-points) on 16 vCPUs (AMD EPYC), summing to 40 s.", "r²SCAN+rVV10+SOC single point with band energies (30 atoms, 9 k-points, bands at 8 k-points): 21 s on 16 vCPUs (AMD EPYC).", "Together these used 30 vCPU-minutes."]}}